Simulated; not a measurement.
{"formula": "Sc2Te", "space_group": "C2/m", "property": "band gap", "method": {"name": "HSE06, without phonons or spin–orbit coupling", "program": "dft", "known_error": "In our tests HSE06 left no gap in two magnets that are measured to have one of about 1 eV or more."}, "notes": ["The calculation keeps the crystal's symmetry, so it could miss a gap that needs orbitals or charges to order, or atoms to pair."], "caution": "The crystal's structure or ground state is in some doubt; see the notes after the results.", "values": {"band_gap_eV": 0.0}, "structure": {"cell": {"a": 15.238, "b": 3.928, "c": 10.543, "beta": 93.2}, "sites": [["Sc", "4i", 0.0802, 0, 0.4182], ["Sc", "4i", 0.2007, 0, 0.1303], ["Sc", "4i", 0.2536, 0, 0.6138], ["Sc", "4i", 0.4049, 0, 0.3409], ["Te", "4i", 0.159, 0, 0.8604], ["Te", "4i", 0.4247, 0, 0.7952]], "relaxed_in": "r²SCAN+rVV10", "starting_structure": "a calculated one from the Alexandria database"}, "ground_state": {"method": "r²SCAN+rVV10", "program": "dft", "energy_above_hull_meV_per_atom": 74, "band_gap_eV": 0.0, "band_gap_with_spin_orbit_eV": 0.0, "magnetic_order": "ferromagnetic", "kind_of_order_is_decided_in_this_method": false}, "notes_on_the_results": {"notes": ["Neither spin has a gap at the Fermi level in HSE06.", "The remaining notes are on the crystal's structure and ground state.", "The crystal lies 74 meV per atom above another structure of this formula, one from the Materials Project in space group Pnma.", "The magnetic order is undecided, since the lowest states are too close to rank with confidence. DFT often gives a metal weak moments that the real one lacks, so this one's may not be real."]}, "run_times": {"this_property": ["HSE06 single point with band energies (12 atoms, 60 k-points, bands at 8 k-points, spin-polarised): 2.5 min on 16 vCPUs (AMD EPYC)."]}}